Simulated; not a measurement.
{"material": "amorphous Si₇₅Mg₂₅ oxide", "family": "silicate glasses and oxynitrides", "design": {"base": "Si", "second": "Mg", "second_percent": 25, "third": null, "third_percent": 0, "fourth": null, "fourth_percent": 0, "nitrogen": 0}, "nominal_atomic_percent": {"Mg": 9.09, "O": 63.64, "Si": 27.27}, "method": "One cell of this glass, which learned potentials quenched from the melt and DFT then relaxed. One cell's values scatter about the glass's. Springs kept the hot anions from pairing. So fast a quench leaves more disorder than a real glass has, and the composition may really crystallise or unmix. VASP then calculated the cells in r²SCAN+rVV10 at one k-point, without spin. A cell counts as relaxed if no force is over 0.15 eV/Å. A learned potential proposes how the ions follow a strain or a field, and directions in which it slides are pinned. That can leave one cell's modulus a fifth too high. The moduli are Voigt's averages, an upper bound. Neighbours are counted within 1.32 times the cation's usual distance to its three nearest anions, and their means are over the cations. The mean bond length averages each kind of bond's median. The formation energy is from the elements' crystals and molecules, whose runs had their own cutoff and k-meshes, with no correction. The electrons' responses are plain r²SCAN's. The spectrum is of independent electrons on a finer mesh, with the empty bands raised by HSE06's shift. Tauc's line is fitted where α is 30,000 to 200,000 per cm, and no gap is given where it ends well below the cells' lowest transitions. The index is at 633 nm, from ε∞ in a finite field, with that spectrum's dispersion.", "check_against_measurements": {"summary": "Against measurements on dense films and bulk glasses of oxides and oxynitrides, this method's mean error, and its root-mean-square error in a change, were: density 1% low and 5% (45 cases); Young's modulus 18% low and 21% (29 cases); index 1% high and 3% (34 cases); dielectric constant κ 3% low and 37% (76 cases); Tauc gap 13% low and 23% (31 cases, and 1 with no value). Over amorphous materials of all sorts, they were 1% high and 2% for 50 bond lengths, and 1% high and 13% for 53 coordination numbers. No formation energy or thermal conductivity was compared.", "properties": {"density": {"bar": "met", "least_change_taken_as_resolved": "12%"}, "Young's modulus": {"bar": "missed, with an error in a change of 21% (23% among films), against a bar of 11% and 64% for predicting no change", "least_change_taken_as_resolved": "26%"}, "refractive index": {"bar": "missed, with an error in a change of 4.1% among films, against a bar of 3.5% and 19% for predicting no change", "least_change_taken_as_resolved": "7%"}, "dielectric constant κ": {"bar": "missed, with an error in a change of 37% (45% among films), against a bar of 15% and 90% for predicting no change", "least_change_taken_as_resolved": "57%"}, "Tauc gap": {"bar": "missed, with an error in a change of 23%, against a bar of 9% and 39% for predicting no change", "least_change_taken_as_resolved": "26%"}, "mean bond length": {"bar": "missed, with an error in a change of 2.7% among films, against a bar of 2% and 22% for predicting no change", "least_change_taken_as_resolved": "4%"}, "mean coordination number": {"bar": "missed, with an error in a change of 13% (15% among films), against a bar of 10% and 69% for predicting no change", "least_change_taken_as_resolved": "17%"}}}, "atoms_in_the_cell": {"Mg": 9, "O": 63, "Si": 27}, "density_g_per_cm3": 2.569, "youngs_modulus_gpa": 85.088, "mean_coordination": 4.25, "mean_bond_length_angstrom": 1.755, "formation_energy_ev_per_atom": -2.95, "bulk_modulus_gpa": 62.747, "shear_modulus_gpa": 33.394, "failures": [], "structure_from_the_learned_potential": {"cubic_cell_side_angstrom": 10.88, "positions_angstrom": {"Mg": [[9.394, 8.875, 9.679], [10.286, 7.795, 1.9], [1.522, 7.87, 4.963], [9.365, 9.442, 6.663], [6.099, 10.769, 6.294], [3.245, 6.563, 8.043], [3.831, 3.849, 8.823], [8.015, 9.871, 1.423], [2.446, 2.099, 10.799]], "O": [[1.199, 8.938, 8.904], [0.101, 4.696, 2.667], [2.573, 8.5, 0.346], [4.226, 1.4, 6.468], [7.912, 6.854, 4.82], [6.096, 3.61, 2.232], [0.621, 1.637, 0.292], [8.293, 8.222, 0.426], [0.454, 9.057, 6.322], [8.912, 0.722, 0.394], [3.939, 2.27, 1.147], [0.981, 10.178, 3.6], [3.441, 1.807, 8.969], [8.712, 7.957, 8.133], [2.652, 7.958, 6.864], [2.94, 10.581, 1.836], [10.272, 1.203, 2.604], [6.375, 10.716, 1.885], [9.649, 10.861, 4.838], [6.073, 8.37, 8.796], [6.975, 7.043, 2.359], [10.854, 8.118, 0.059], [9.449, 10.745, 8.182], [9.383, 2.68, 4.936], [1.833, 6.534, 9.715], [4.616, 6.128, 1.02], [4.539, 9.917, 10.51], [2.179, 5.464, 1.285], [0.041, 4.983, 10.873], [7.233, 9.191, 6.546], [7.532, 1.077, 3.833], [7.435, 9.264, 3.671], [5.368, 10.638, 4.518], [6.52, 1.906, 0.337], [0.401, 4.103, 6.726], [4.962, 2.666, 4.429], [2.484, 3.122, 5.4], [5.413, 7.683, 4.33], [9.413, 3.191, 1.135], [4.659, 8.72, 2.013], [9.666, 2.569, 7.392], [9.078, 5.954, 1.435], [6.638, 6.533, 6.974], [8.252, 4.554, 6.573], [4.044, 4.735, 3.225], [4.58, 5.842, 9.187], [7.842, 1.026, 6.43], [2.876, 1.014, 4.142], [5.269, 3.939, 10.548], [7.808, 1.809, 8.994], [5.111, 10.711, 8.138], [2.489, 10.594, 7.461], [2.936, 4.842, 7.248], [1.578, 5.583, 4.949], [9.902, 5.067, 4.975], [6.885, 6.049, 10.713], [7.063, 10.432, 10.036], [6.317, 4.848, 4.727], [9.694, 9.562, 2.389], [2.337, 3.932, 10.028], [0.159, 7.175, 3.607], [3.121, 9.206, 4.191], [3.113, 7.028, 3.101]], "Si": [[7.742, 6.807, 0.959], [10.137, 1.711, 1.057], [6.526, 10.702, 3.449], [10.077, 4.641, 1.33], [10.347, 10.654, 3.341], [5.699, 9.814, 9.399], [2.533, 10.549, 3.411], [6.979, 7.727, 3.837], [4.176, 8.193, 3.461], [3.497, 5.774, 2.134], [1.622, 5.167, 10.666], [1.85, 4.418, 6.136], [3.692, 0.714, 7.85], [5.378, 2.856, 0.938], [1.687, 9.166, 7.358], [5.34, 5.567, 10.554], [5.427, 3.999, 3.662], [8.621, 1.294, 4.979], [3.636, 2.06, 5.083], [7.18, 7.957, 7.596], [0.159, 5.604, 4.029], [7.56, 1.088, 10.395], [9.715, 3.799, 6.163], [8.819, 1.309, 7.819], [7.337, 5.621, 5.781], [3.721, 9.471, 0.94], [1.391, 8.049, 10.231]]}}, "structure_relaxed_by_dft": {"cubic_cell_side_angstrom": 10.866, "positions_angstrom": {"Mg": [[9.364, 8.881, 9.658], [10.3, 7.787, 1.886], [1.533, 7.834, 4.956], [9.347, 9.405, 6.643], [6.067, 10.756, 6.272], [3.281, 6.565, 8.006], [3.823, 3.849, 8.818], [8.002, 9.846, 1.438], [2.451, 2.093, 10.787]], "O": [[1.252, 8.938, 8.887], [0.099, 4.663, 2.666], [2.564, 8.459, 0.364], [4.229, 1.398, 6.451], [7.923, 6.877, 4.835], [6.1, 3.608, 2.227], [0.625, 1.627, 0.306], [8.267, 8.217, 0.414], [0.447, 9.026, 6.312], [8.909, 0.698, 0.394], [3.944, 2.235, 1.16], [0.976, 10.176, 3.622], [3.433, 1.804, 8.959], [8.691, 7.946, 8.115], [2.669, 7.953, 6.828], [2.915, 10.557, 1.831], [10.24, 1.199, 2.614], [6.361, 10.724, 1.858], [9.611, 10.837, 4.839], [6.045, 8.348, 8.788], [6.982, 7.027, 2.371], [10.829, 8.112, 0.034], [9.429, 10.705, 8.171], [9.363, 2.679, 4.93], [1.829, 6.519, 9.691], [4.609, 6.131, 1.024], [4.507, 9.888, 10.484], [2.157, 5.491, 1.294], [0.04, 4.961, 10.857], [7.197, 9.184, 6.535], [7.502, 1.092, 3.827], [7.415, 9.272, 3.645], [5.336, 10.625, 4.494], [6.532, 1.921, 0.332], [0.401, 4.105, 6.727], [4.97, 2.68, 4.437], [2.48, 3.119, 5.394], [5.414, 7.674, 4.339], [9.385, 3.175, 1.127], [4.661, 8.712, 2.017], [9.666, 2.545, 7.371], [9.08, 5.951, 1.432], [6.612, 6.525, 6.962], [8.249, 4.556, 6.577], [4.037, 4.729, 3.217], [4.584, 5.841, 9.176], [7.815, 1.025, 6.427], [2.875, 1.031, 4.12], [5.246, 3.929, 10.547], [7.819, 1.804, 8.988], [5.096, 10.696, 8.121], [2.484, 10.59, 7.413], [2.936, 4.839, 7.247], [1.583, 5.572, 4.944], [9.889, 5.067, 4.971], [6.88, 6.022, 10.717], [7.044, 10.419, 10.012], [6.33, 4.861, 4.707], [9.684, 9.535, 2.392], [2.353, 3.925, 10.042], [0.175, 7.156, 3.588], [3.116, 9.205, 4.197], [3.113, 7.03, 3.118]], "Si": [[7.737, 6.797, 0.962], [10.118, 1.697, 1.064], [6.498, 10.706, 3.427], [10.059, 4.623, 1.327], [10.326, 10.633, 3.35], [5.679, 9.799, 9.384], [2.524, 10.542, 3.411], [6.978, 7.731, 3.841], [4.18, 8.198, 3.472], [3.486, 5.781, 2.136], [1.62, 5.164, 10.655], [1.853, 4.412, 6.134], [3.683, 0.718, 7.831], [5.375, 2.842, 0.944], [1.696, 9.156, 7.327], [5.332, 5.556, 10.549], [5.43, 4.007, 3.653], [8.592, 1.296, 4.973], [3.638, 2.064, 5.07], [7.154, 7.947, 7.587], [0.166, 5.587, 4.018], [7.557, 1.08, 10.386], [9.706, 3.794, 6.158], [8.81, 1.292, 7.805], [7.339, 5.627, 5.775], [3.707, 9.448, 0.944], [1.392, 8.033, 10.21]]}}, "run_times": ["melt and quench on the learned potential PET-MAD-S 1.6 (with VASP's single points, to correct its pressure), 6 runs (99 atoms): 4,742 to 6,490 s each on 4 vCPUs (AMD EPYC, Intel Xeon).", "r²SCAN+rVV10 relaxation in VASP, 6 runs (99 atoms): 214 to 623 s each on 16 vCPUs (AMD EPYC, Intel Xeon).", "r²SCAN response to a field in VASP, 4 runs (99 atoms): 677 to 1,284 s each on 16 vCPUs (AMD EPYC, Intel Xeon).", "r²SCAN response to a field in VASP (again, by damped steps, as the Born charges had missed their sum rule), 3 runs (99 atoms): 911 to 2,618 s each on 16 vCPUs (AMD EPYC, Intel Xeon).", "r²SCAN+rVV10 force constants in VASP, 4 runs (99 atoms): 373 to 854 s each on 16 vCPUs (AMD EPYC, Intel Xeon).", "r²SCAN+rVV10 elastic constants in VASP, 6 runs (99 atoms): 732 to 1,720 s each on 16 vCPUs (AMD EPYC, Intel Xeon).", "HSE06 levels in VASP, 4 runs (99 atoms): 128 to 178 s each on 16 vCPUs (AMD EPYC).", "r²SCAN optical spectrum in VASP, 4 runs (99 atoms): 324 to 701 s each on 16 vCPUs (AMD EPYC, Intel Xeon)."]}